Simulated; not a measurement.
{"formula": "Mg2CdZnS4", "space_group": "I-42m", "property": "point defect", "of": {"defect": "interstitial H"}, "method": {"name": "HSE06 supercell at one k-point, with the atoms held where r²SCAN left them after a search in PBEsol, and corrected for its size", "program": "VASP 6.6.1, with our DFT code for the band gap and the permittivities, and pydefect 0.10.1 for the correction", "known_error": "Hydrogen's levels were 0.09 eV from measured ones on average in eight semiconductors, though in wide gaps it came out deep where a shallow state is also seen."}, "notes": ["Charges from +1 to −1 were calculated, in a supercell of 48 atoms whose images lie 10.6 Å apart. There, at one mean-value k-point, away from Γ, VASP relaxed ten defect structures with PBEsol, and then, with r²SCAN, the best at each charge that the defect held. A relaxation stops, often at its first step in the second functional, once it is predicted to gain under 4 meV more in the first or 8 meV in the second, and that gain is counted. One that runs out of steps may have up to 50 meV left. The size correction (after Kumagai and Oba) uses a static permittivity of 7.4 to 7.5 by axis.", "Only its likeliest places were calculated, so a lower one may have been missed. Only the nearest neighbours are listed, so longer bonds may be left out.", "The remaining notes are on the crystal's structure and ground state.", "The gap in r²SCAN is typically 20 to 30% too narrow, by our tests."], "caution": "Some of these results are doubtful; see the notes after them.", "structure": {"cell": {"a": 5.669, "c": 11.184}, "sites": [["Mg", "4d", 0, 0.5, 0.25], ["Cd", "2a", 0, 0, 0], ["Zn", "2b", 0, 0, 0.5], ["S", "8i", 0.2348, 0.2348, 0.3748]], "relaxed_in": "r²SCAN", "starting_structure": "a calculated one from the Alexandria database"}, "values": {"host_band_gap_eV": 3.46, "stable_charges": [1, -1], "transition_levels": [{"charges": "+1/-1", "above_valence_band_eV": 2.4, "below_conduction_band_eV": 1.06}]}, "ground_state": {"method": "r²SCAN", "program": "our DFT code", "energy_above_hull_meV_per_atom": 22, "magnetic_order": "none"}, "notes_on_the_results": {"notes": ["VASP then ran HSE06 on four of the defect's structures and on the perfect cell, with the atoms held. Those are the states that were stable in r²SCAN or might become so, and the hybrid hasn't tested any other charge. The valence-band top is the perfect cell's highest level, moved by r²SCAN's step from its k-point to the true top, and the gap of 3.5 eV is HSE06's by our DFT code.", "As the Fermi level rises through the gap, the defect's charge goes from +1 to −1. (+1/−1) lies 2.40 eV above the valence-band top and 1.06 eV below the conduction-band bottom. It takes more than one electron at once (negative U), and there the charge 0 lies 0.79 eV higher.", "Counting from the valence-band top, the study from r²SCAN's energies, in the same gap, has (+1/−1) at 2.31 eV.", "At a charge of +1, it has 1 S at 1.35 Å, and one Zn atom has moved 0.7 Å away from it. At a charge of −1, it has 2 Mg at 2.00 Å and 1 Cd at 2.04 Å.", "HSE06 often makes so wide a gap too narrow, by a few tenths of an eV or, in the widest, by over 2 eV, so levels may lie further from one edge or both than is given, and one just inside the true gap may be missed."]}, "run_times": {"this_property": ["Our DFT code, r²SCAN single point (8 atoms, 75 k-points): 8 s on 4 vCPUs (AMD EPYC).", "Our DFT code, HSE06 single point (8 atoms, 75 k-points): 28 s on 16 vCPUs (AMD EPYC).", "Our DFT code, r²SCAN single point with band energies (8 atoms, 5×5×5 k-mesh, bands at 4 k-points): 10 s on 4 vCPUs (AMD EPYC).", "Our DFT code, r²SCAN DFPT Γ-point phonons, permittivity and Born charges with their ground state (8 atoms, 75 k-points, further k-points of its own for the field's response): 15 s on 16 vCPUs (AMD EPYC).", "pydefect, finite-size charge corrections, 16 runs: 2 to 3 s each on 4 vCPUs, summing to 38 s.", "Its runs, timed or not, include those on the perfect crystal, and the semilocal search for the defect's structures."]}}